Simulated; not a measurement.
{"what": "The passage of one Na atom through monolayer 1T-SnS₂ with one S vacancy in the upper face.", "series": ["Metals through monolayer 1T-SnS₂ with one S vacancy in the upper face (the metal changes)", "Na through openings in monolayer 1T-SnS₂ (the opening changes)", "Na through sheets with one chalcogen vacancy in the upper face (the sheet changes)"], "method": "Plane-wave PAW DFT in our DFT code, with a smooth cutoff about 330 eV, Gaussian smearing of 0.01 eV, a dipole correction and a search for lower electronic states at each minimum and top. Structures, and every value that names no other method, are from r²SCAN+rVV10 on Γ alone, at its own lattice constant. The values of HSE06+rVV10, rev-vdW-DF2, RPBE are single points at those structures, and not their own minima or saddles. HSE06's rVV10 has our DFT code's own fitted damping. RPBE has no dispersion. Each value under energies includes the change that r²SCAN+rVV10 gave on a Γ-centred 3×3 k-mesh. The periodic cell is neutral, with one guest, and the sheet free-standing, with no substrate, metal film or field. Energies are static, with no zero-point or thermal terms, and with collinear spin and no spin–orbit coupling.", "search": "The learned potential PET-MAD-S 1.6 proposed the structures: it dropped the atom on up to ten spots of each face (or of one, where they're alike) and put it at 16 random places in the sheet, all within 2.7 Å of the defect's middle, and relaxed 15 ways through, of which 2 had their minima relaxed in DFT. The minima and tops given here were then relaxed in r²SCAN+rVV10, with every atom free and the cell fixed, the tops by a climbing elastic band. The atom was also dropped into the widest channel in r²SCAN+rVV10 itself. The path is the lowest over all those hops, which may be joined through copies by symmetry. Hops that looked far lower than the highest weren't climbed. No path was tried on which the atom stays behind in place of one of the sheet's, so a lower route may exist. The landings and the path were chosen on the coarser k-mesh. In choosing the deepest minimum, one more within 0.15 eV of the lowest was also compared on the finer one.", "lab_check": "The barriers are unchecked, as we found no measured one for a metal's passage through a known opening. Against related measurements, mostly on supported sheets or bulk crystals, r²SCAN+rVV10 missed two of our marks. Taking a top under the free atom's energy plus 0.3 eV as passable, it gave 4 of 5 reported outcomes (3 of them inferred with DFT's help), but not the only one that was blocked, Au at bilayer silica. For K on graphene it gave a binding 46% (0.46 eV) stronger, and a height just over 7% lower, than those on graphite, against marks of 25% and 7%. It met our marks on 6 bond lengths in graphene's holes (1.2% off on average; 4 are EXAFS fits of N-doped carbon powders) and on adatoms' sites and magnetism (5 of 6 right, but not Co's site).", "known_errors": "The search can miss a lower path or minimum. A second one, with other random starts and twice the effort, moved 5 of 58 random cases' barriers by over 0.1 eV: one down by 0.4 eV (53%), and four up by 8 to 14%. Another learned potential led DFT to a barrier over 0.1 eV lower in 2 of 27 (by 4 to 5%), and to such a deeper minimum in 1 of 28 (by 7% of its binding). Cells about twice as large moved 10 barriers by 0.05 eV on average (1.5% of their mean, but 45% of the smallest), and their binding energies by up to 7%, though the cases that depend most on the k-mesh weren't among them. In 4 cases VASP, on the same structures, differed by up to 0.02 eV in the barrier (at most 8%) and up to 0.13 eV in the binding energy (29% of that one).", "definitions": "A minimum counts if the guest has pulled none of the sheet's atoms from its place and lies within 3.5 Å of the defect's axis, or else only where no other was found. A landing is the lowest such one that an atom dropped from that side relaxed into, which can lie within the sheet, or at which the proposed paths stopped at over 2.0 Å from the middle on that side, if the way from there has the same top. A barrier is the path's top over that landing, so it leaves out the energy to get away again afterwards. The binding energy is the free atom's and the empty sheet's, less that of the deepest minimum that counts, which needn't lie on the path. A height is over the sheet's middle plane, as that lies about the atom. The solid metal is bcc Na. An atom is out of its place if it has lost over half of its bonds or, except at a landing, if the guest has taken its site. Such exchanges weren't searched for, and can lie much deeper.", "empty_sheet": {"cell": "Sn16S31", "unstrained_lattice_constant_A": 3.655, "faces_are_alike": false, "widest_straight_channel_radius_to_the_nuclei_A": 1.97, "cell_moment_muB": {"r²SCAN+rVV10": 0.0, "HSE06+rVV10": 0.0, "rev-vdW-DF2": 0.0, "RPBE": 0.0}, "highest_filled_and_lowest_empty_level_from_the_upper_vacuum_eV": {"r²SCAN+rVV10": [-6.21, -5.1], "HSE06+rVV10": [-6.47, -4.92]}, "about": "This is the lowest form that was found from starts near the plain cut. One whose atoms have hopped to other sites could be lower.", "largest_move_as_the_opening_relaxed_A": 0.54}, "free_atom_moment_muB": {"r²SCAN+rVV10": 1.0, "HSE06+rVV10": 1.0, "rev-vdW-DF2": 1.0, "RPBE": 1.0}, "outcome": "A trap lies on the path, out of which the atom has to climb about 1.8 eV in r²SCAN+rVV10, more than the barrier from above.", "energies": {"barrier_from_above_eV": {"r²SCAN+rVV10": 1.58, "HSE06+rVV10": 1.63, "rev-vdW-DF2": 1.34, "RPBE": 1.12}, "barrier_from_below_eV": {"r²SCAN+rVV10": 2.07, "HSE06+rVV10": 2.15, "rev-vdW-DF2": 1.81, "RPBE": 1.57}, "binding_energy_eV": {"r²SCAN+rVV10": 2.77, "HSE06+rVV10": 2.64, "rev-vdW-DF2": 2.58, "RPBE": 2.29}, "top_over_the_free_atom_eV": {"r²SCAN+rVV10": -0.7, "HSE06+rVV10": -0.49, "rev-vdW-DF2": -0.77, "RPBE": -0.72}, "deepest_minimum_over_the_solid_metal_eV": {"r²SCAN+rVV10": -1.64}, "top_over_the_solid_metal_eV": {"r²SCAN+rVV10": 0.43}, "deepest_minimum_over_an_adatom_on_the_perfect_sheet_eV": {"r²SCAN+rVV10": -0.4, "HSE06+rVV10": -0.44, "rev-vdW-DF2": -0.29, "RPBE": -0.32}, "top_over_an_adatom_on_the_perfect_sheet_eV": {"r²SCAN+rVV10": 1.67, "HSE06+rVV10": 1.71, "rev-vdW-DF2": 1.52, "RPBE": 1.26}}, "agreement": {"barrier_from_above": "The 4 functionals span 0.51 eV (32% of r²SCAN+rVV10's value), and agree on the sign.", "binding_energy": "The 4 functionals span 0.48 eV (17% of r²SCAN+rVV10's value), and agree on the sign.", "top_over_the_free_atom": "The 4 functionals span 0.28 eV (40% of r²SCAN+rVV10's value), and agree on the sign."}, "landing_from_above": {"height_A": 2.87, "nearest_neighbours_A": {"S": [2.8, 2.82]}, "guest_hirshfeld_moment_muB": 0.01, "guest_bader_charge_e": 0.9, "largest_move_of_a_sheet_atom_A": 0.28, "cell_moment_muB": {"r²SCAN+rVV10": 1.0, "HSE06+rVV10": 1.0, "rev-vdW-DF2": 1.0, "RPBE": 1.0}, "highest_filled_and_lowest_empty_level_from_the_upper_vacuum_eV": {"r²SCAN+rVV10": [-4.98, -4.65], "HSE06+rVV10": [-5.15, -4.51]}}, "landing_from_below": {"height_A": -3.44, "nearest_neighbours_A": {"S": [2.71, 2.75, 2.76]}, "guest_hirshfeld_moment_muB": 0.01, "guest_bader_charge_e": 0.9, "largest_move_of_a_sheet_atom_A": 0.34, "cell_moment_muB": {"r²SCAN+rVV10": 1.0, "HSE06+rVV10": 1.0, "rev-vdW-DF2": 1.0, "RPBE": 1.0}, "highest_filled_and_lowest_empty_level_from_the_upper_vacuum_eV": {"r²SCAN+rVV10": [-5.62, -5.26], "HSE06+rVV10": [-5.78, -5.09]}}, "top_of_the_path": {"height_A": 2.93, "nearest_neighbours_A": {"S": [2.66, 2.68]}, "guest_hirshfeld_moment_muB": 0.01, "guest_bader_charge_e": 0.9, "sheet_bonds_opened": ["S–Sn from 2.64 to 4.39 Å"], "sheet_bonds_made": ["S–Sn from 4.56 to 2.64 Å"], "largest_move_of_a_sheet_atom_A": 3.37, "cell_moment_muB": {"r²SCAN+rVV10": 1.0, "HSE06+rVV10": 1.0, "rev-vdW-DF2": 1.0, "RPBE": 1.0}, "about_the_moments": "On the finer k-mesh r²SCAN+rVV10 gives the cell 0.56 μB, so these moments, and the splitting of any levels, come partly from the coarser one.", "highest_filled_and_lowest_empty_level_from_the_upper_vacuum_eV": {"r²SCAN+rVV10": [-4.41, -4.28], "HSE06+rVV10": [-4.44, -4.14]}, "energy_of_bending_the_sheet_alone_eV": 1.59}, "path": {"about": "From above to below, in r²SCAN+rVV10, without the finer mesh. Energies count from the landing from above, and the images' include the smearing's entropy.", "steps": [{"minimum_eV": 0.0, "height_A": 2.87, "nearest_neighbours_A": {"S": [2.8, 2.82]}}, {"hop": "climbed", "top_eV": 1.5, "images_height_A": [2.87, 3.3, 2.97, 3.39, 3.32, 3.32, 2.93, 1.38, 0.19], "images_eV": [0.0, -0.01, -0.01, -0.3, 0.46, 1.14, 1.5, 1.01, 0.35], "images_cell_moment_muB": [1.0, 1.0, 1.0, 1.0, 1.0, 1.0, 1.0, 1.0, 1.0], "its_dips_relaxed": [{"minimum_eV": -0.3, "height_A": 3.39, "nearest_neighbours_A": {"S": [2.74, 2.76, 2.79]}}]}, {"minimum_eV": 0.35, "height_A": 0.19, "nearest_neighbours_A": {"S": [2.67, 2.68, 2.73, 2.75, 2.77]}}, {"hop": "climbed", "top_eV": 0.74, "images_height_A": [0.19, -0.05, -0.29, -0.49, -1.02, -2.18, -3.22, -3.41, -3.44], "images_eV": [0.35, 0.63, 0.74, 0.72, 0.68, 0.43, -0.01, -0.32, -0.47], "images_cell_moment_muB": [1.0, 1.0, 1.0, 1.0, 1.0, 1.0, 1.0, 1.0, 1.0]}, {"minimum_eV": -0.47, "height_A": -3.44, "nearest_neighbours_A": {"S": [2.71, 2.75, 2.76]}}], "crosses_this_far_from_the_axis_A": 2.1, "higher_paths_tops_eV": [2.41]}, "structures": {"about": "Cartesian positions in Å, from r²SCAN+rVV10, of the guest and of 24 of the sheet's atoms about its way.", "cell": [[14.62, 0.0, 0.0], [-7.31, 12.662, 0.0], [0.0, 0.0, 17.0]], "empty": ["Sn -1.66 0.96 0.51", "S -1.89 -1.12 -1.50", "Sn -3.61 4.19 0.14", "S -1.78 3.39 1.67", "S -3.45 1.99 -1.14", "Sn -0.08 -2.30 -0.35", "S 1.70 -3.05 1.30", "S 0.00 -4.39 -1.63", "Sn 1.95 1.22 -0.35", "S 3.49 0.05 1.30", "S 1.73 -1.00 -1.58", "Sn -0.02 4.22 0.03", "S 1.86 3.09 1.40", "S 0.03 2.20 -1.50", "S 0.00 6.36 1.47", "S -1.86 5.27 -1.41", "Sn 3.62 -2.09 -0.10", "Sn 5.52 1.06 -0.05", "Sn 3.67 4.26 -0.01", "S 3.81 2.20 -1.63", "S 1.82 5.29 -1.45", "S -3.83 -0.15 1.67", "Sn -3.67 -2.10 0.03", "S -1.75 -3.16 1.40"], "landing_from_above": ["Na 1.18 -0.61 2.69", "Sn -1.62 1.00 0.30", "S -1.87 -1.09 -1.58", "Sn -3.61 4.19 0.11", "S -1.80 3.33 1.64", "S -3.50 2.03 -1.23", "Sn -0.04 -2.30 -0.49", "S 1.67 -3.02 1.30", "S 0.00 -4.44 -1.66", "Sn 1.75 1.14 -0.17", "S 3.64 -0.05 1.46", "S 1.81 -1.09 -1.65", "Sn -0.01 4.25 0.05", "S 1.82 3.20 1.51", "S -0.03 2.29 -1.54", "S 0.00 6.37 1.49", "S -1.85 5.30 -1.40", "Sn 3.63 -2.08 -0.08", "Sn 5.50 1.07 0.01", "Sn 3.64 4.23 0.05", "S 3.68 2.13 -1.46", "S 1.83 5.30 -1.41", "S -3.75 -0.13 1.60", "Sn -3.65 -2.08 -0.01", "S -1.70 -3.09 1.33"], "landing_from_below": ["Na -1.80 1.13 -3.15", "Sn -1.63 1.00 0.50", "S -1.86 -1.15 -1.59", "Sn -3.62 4.23 0.13", "S -1.80 3.38 1.65", "S -3.48 2.02 -1.17", "Sn -0.02 -2.32 -0.44", "S 1.70 -3.08 1.29", "S 0.00 -4.43 -1.67", "Sn 1.80 1.12 -0.07", "S 3.64 -0.05 1.44", "S 1.78 -1.07 -1.62", "Sn -0.01 4.27 0.04", "S 1.82 3.23 1.50", "S 0.04 2.30 -1.53", "S 0.00 6.38 1.47", "S -1.86 5.28 -1.42", "Sn 3.63 -2.09 -0.07", "Sn 5.47 1.05 0.02", "Sn 3.64 4.23 0.02", "S 3.67 2.12 -1.46", "S 1.83 5.31 -1.44", "S -3.78 -0.14 1.62", "Sn -3.67 -2.10 -0.01", "S -1.72 -3.10 1.31"], "top_of_the_path": ["Na 0.16 2.16 3.07", "Sn -3.58 1.98 3.07", "S -1.77 -0.95 -1.35", "Sn -3.59 4.14 0.02", "S -1.87 3.46 1.89", "S -3.60 2.11 -1.31", "Sn -0.02 -2.29 -0.44", "S 1.75 -3.08 1.21", "S 0.04 -4.39 -1.71", "Sn 2.00 1.13 -0.43", "S 3.53 0.03 1.23", "S 1.83 -1.05 -1.72", "Sn 0.07 4.14 0.00", "S 2.00 3.11 1.40", "S -0.17 1.89 -1.04", "S 0.07 6.33 1.42", "S -1.77 5.19 -1.43", "Sn 3.69 -2.14 -0.21", "Sn 5.56 1.04 -0.12", "Sn 3.75 4.26 -0.11", "S 3.81 2.19 -1.70", "S 1.86 5.22 -1.51", "S -3.92 -0.13 1.73", "Sn -3.54 -2.11 -0.06", "S -1.69 -3.22 1.35"]}, "run_times": ["relaxation with r²SCAN+rVV10 in our DFT code (3 atoms): 7 s on 8 vCPUs (AMD EPYC).", "starting structures, relaxed by the learned potential PET-MAD-S 1.6 (47 atoms): 28 s on 4 vCPUs (AMD EPYC).", "r²SCAN+rVV10 relaxations in our DFT code, with searches for lower electronic states, 26 runs (47 to 48 atoms): 22 to 150 s each on 16 vCPUs (AMD EPYC).", "a search for resting places and paths, by the learned potential PET-MAD-S 1.6 (48 atoms): 563 s on 8 vCPUs (AMD EPYC).", "r²SCAN+rVV10 climbing elastic band in our DFT code, with a search for lower electronic states at its top, 3 runs (48 atoms): 386 to 485 s each on 16 vCPUs (AMD EPYC).", "single points in our DFT code, with searches for lower electronic states, by r²SCAN+rVV10, rev-vdW-DF2, RPBE, 6 runs (1 to 48 atoms): 23 to 296 s each on 16 vCPUs (AMD EPYC, AMD EPYC 9755).", "HSE06+rVV10 single point in our DFT code, started from r²SCAN+rVV10's, with searches for lower electronic states, 5 runs (1 to 48 atoms): 13 to 19 s each on one H200.", "single points in our DFT code, with searches for lower electronic states, by r²SCAN+rVV10 (47 atoms): 21 s on 16 vCPUs (AMD EPYC).", "r²SCAN+rVV10 relaxation of the solid metal in our DFT code (1 atoms): 6 s on 8 vCPUs (AMD EPYC)."]}